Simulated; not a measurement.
{"formula": "LiI·H2O", "space_group": "Pmma", "property": "Bader charges", "method": {"name": "r²SCAN+rVV10, with Bader's analysis of the density", "program": "our DFT code", "known_error": "In our tests on over 100 crystals, our DFT code's and VASP's mean charges of an element differed by 0.01 e in the median, and by about 0.3 e at most, in perchlorates, where our DFT code's match a calculation with all the electrons."}, "notes": ["A Bader charge is not an oxidation state: in a salt it's usually smaller, and in an alloy it also counts how the atoms share the space.", "Our own script averages the atoms' charges, and gives any maximum of the density on a bond between two like atoms of a non-metal or metalloid to those atoms.", "The values leave out spin–orbit coupling.", "The remaining notes are on the crystal's structure and ground state.", "The gap in r²SCAN+rVV10 is typically 20 to 30% too narrow, by our tests.", "With spin–orbit coupling a gap in r²SCAN+rVV10 is usually too narrow, so it needn't be nearer the real one than the gap without."], "structure": {"cell": {"a": 6.273, "b": 4.313, "c": 5.595}, "sites": [["Li", "2a", 0, 0, 0], ["O", "2e", 0.25, 0, 0.234], ["H", "4k", 0.25, 0.1771, 0.343], ["I", "2f", 0.25, 0.5, 0.7431]], "relaxed_in": "r²SCAN+rVV10", "starting_structure": "a calculated one from the Materials Project"}, "values": {"mean_charges_e": {"Li": 0.91, "O": -1.3, "H": 0.6, "I": -0.8}, "mean_basin_volumes_Å3": {"Li": 3.7, "O": 18.1, "H": 2.5, "I": 48.8}}, "ground_state": {"method": "r²SCAN+rVV10", "program": "our DFT code", "energy_above_hull_meV_per_atom": 0, "magnetic_order": "none"}, "run_times": {"this_property": ["Our DFT code, r²SCAN+rVV10 single point with Bader charges (10 atoms, 240 k-points): 11 s on 4 vCPUs (AMD EPYC)."]}}